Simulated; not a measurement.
{"formula": "Lu2Ge2O7", "space_group": "P-1", "property": "Bader charges", "method": {"name": "r²SCAN, with Bader's analysis of the density", "program": "our DFT code", "known_error": "In our tests on over 100 crystals, our DFT code's and VASP's mean charges of an element differed by 0.01 e in the median, and by about 0.3 e at most, in perchlorates, where our DFT code's match a calculation with all the electrons."}, "notes": ["Sites are numbered by element in the order of the structure's list, and are given only where an element's atoms differ by 0.05 e or more.", "A Bader charge is not an oxidation state: in a salt it's usually smaller, and in an alloy it also counts how the atoms share the space.", "Our own script averages the atoms' charges, and gives any maximum of the density on a bond between two like atoms of a non-metal or metalloid to those atoms.", "The remaining notes are on the crystal's structure and ground state.", "The gap in r²SCAN is typically 20 to 30% too narrow, by our tests."], "structure": {"cell": {"a": 6.777, "b": 6.727, "c": 11.881, "alpha": 94.25, "beta": 95.23, "gamma": 93.21}, "sites": [["Lu", "2i", 0.0313, 0.3315, 0.116], ["Lu", "2i", 0.0834, 0.0819, 0.3701], ["Lu", "2i", 0.311, 0.8262, 0.1277], ["Lu", "2i", 0.3604, 0.2603, 0.6264], ["Ge", "2i", 0.1548, 0.6132, 0.3892], ["Ge", "2i", 0.1717, 0.1495, 0.8888], ["Ge", "2i", 0.4177, 0.7628, 0.6249], ["Ge", "2i", 0.491, 0.6721, 0.85], ["O", "2i", 0.0028, 0.3382, 0.9144], ["O", "2i", -0.0006, 0.0266, 0.1905], ["O", "2i", 0.0323, 0.2278, 0.5727], ["O", "2i", 0.0715, 0.3922, 0.3088], ["O", "2i", 0.2416, 0.94, 0.618], ["O", "2i", 0.2321, 0.0958, 0.0286], ["O", "2i", 0.3014, 0.7791, 0.3173], ["O", "2i", 0.3026, 0.7272, 0.9341], ["O", "2i", 0.3041, 0.5646, 0.511], ["O", "2i", 0.3243, 0.4838, 0.1146], ["O", "2i", 0.3715, 0.2186, 0.8181], ["O", "2i", 0.3724, 0.5606, 0.715], ["O", "2i", 0.3794, 0.1725, 0.4492], ["O", "2i", 0.4267, 0.1287, 0.2302]], "relaxed_in": "r²SCAN", "starting_structure": "a calculated one from the Open Quantum Materials Database"}, "values": {"mean_charges_e": {"Lu": 2.28, "Ge": 2.46, "O": -1.35}, "charges_of_unlike_sites_e": {"Ge1": 2.44, "Ge2": 2.45, "Ge3": 2.5, "Ge4": 2.45, "O1": -1.39, "O2": -1.37, "O3": -1.38, "O4": -1.35, "O5": -1.36, "O6": -1.36, "O7": -1.38, "O8": -1.35, "O9": -1.33, "O10": -1.33, "O11": -1.35, "O12": -1.32, "O13": -1.35, "O14": -1.34}, "mean_basin_volumes_Å3": {"Lu": 11.9, "Ge": 7.6, "O": 13.6}}, "ground_state": {"method": "r²SCAN", "program": "our DFT code", "energy_above_hull_meV_per_atom": 52, "magnetic_order": "none"}, "notes_on_the_results": {"notes": ["The remaining notes are on the crystal's structure and ground state.", "The crystal lies 52 meV per atom above another structure of this formula, one built by analogy with a form of Ho₂Ge₂O₇, in space group Fd-3m.", "Another structure of this formula, a measured one (COD 1563634) in space group P4_12_12, lies 34 meV per atom below the crystal."]}, "run_times": {"this_property": ["Our DFT code, r²SCAN single point with Bader charges (44 atoms, 90 k-points): 77 s on 16 vCPUs (AMD EPYC)."]}}